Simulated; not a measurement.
{"formula": "Ba2Sc2Sb2S", "space_group": "I4/mmm", "property": "orbital make-up of the electronic states", "method": {"name": "r²SCAN+rVV10, with Löwdin's projections of the states", "program": "our DFT code", "known_error": "In our tests on 61 crystals, our DFT code and VASP agreed within 0.05 eV on a centre and 1 point on a share nine times in ten, but another choice of orbitals often changes a share by 10 to 60% of itself, and typically moves a centre by 0.1 eV, or by 0.3 for an early metal's d and 0.7 for a metal's p."}, "notes": ["Our DFT code projects the states on free atoms' orbitals, made orthogonal by Löwdin's method, and our own script averages over energy, so counts and shares are approximate.", "A shell's centre is the mean energy of the middle 80% of its filled states, over all its element's atoms, and its marks are the means around their 10% and 90% points. Its count includes its share of the bonds, so a formally empty shell has one too.", "Energies are from the Fermi level, and states are counted down to −17 eV. A shell may have gaps between its marks, so its centre is a mean and needn't be a level. Weight in a distant band can pull a mark far out, and the centre too.", "Densities of states are of both spins, and are converged to about 5%, except beside narrow peaks and in dips. Those at the Fermi level are averaged over about 0.1 eV, so beside a steep edge they take in its tail.", "The rest of the states lies in shells that aren't named, such as most elements' outer s, or in no orbital, as between the atoms. Most metals' empty p shells aren't projected on, so their neighbours' counts and shares take in part of that weight.", "The empty d shell of Ba is projected on for the shares, and not for the counts.", "The d shells of Ba and Sc are wide enough to take in part of the neighbours' states, so their weight in the filled states and at the Fermi level can be too high.", "These states are calculated without spin–orbit coupling, which would split Ba 5p and Sb 5p."], "caution": "The crystal's structure or ground state is in some doubt; see the notes after the results.", "values": {"filled_shells": {"Ba 5p": {"electrons_per_atom": 6.0, "centre_eV": -14.54, "lower_mark_eV": -14.9, "upper_mark_eV": -14.1}, "Sc 3d": {"electrons_per_atom": 1.9, "centre_eV": -2.77, "lower_mark_eV": null, "upper_mark_eV": -0.1}, "Sb 5s": {"electrons_per_atom": 1.7, "centre_eV": -9.58, "lower_mark_eV": -9.9, "upper_mark_eV": -8.7}, "Sb 5p": {"electrons_per_atom": 4.5, "centre_eV": -2.74, "lower_mark_eV": -3.9, "upper_mark_eV": -1.8}, "S 3p": {"electrons_per_atom": 4.8, "centre_eV": -5.51, "lower_mark_eV": -6.4, "upper_mark_eV": -4.3}}, "states_at_the_fermi_level_per_eV_per_atom": 0.94, "mean_states_per_eV_per_atom_in_ranges_from_the_fermi_level": {"−1.5 to 0 eV": 0.21, "−0.3 to 0 eV": 0.67, "0 to 0.3 eV": 1.28, "0 to 1.5 eV": 1.01}, "shares_at_the_fermi_level_percent": {"Sc 3d": 47, "Ba 5d": 40, "Sb 5p": 3, "S 3p": 1, "the rest": 9}, "states_at_the_fermi_level_per_eV_per_atom_of_its_element": {"Ba 5d": 1.31, "Sc 3d": 1.55, "Sb 5s": 0.011, "Sb 5p": 0.1, "S 3p": 0.061}}, "structure": {"cell": {"a": 4.903, "c": 17.602}, "sites": [["Ba", "4e", 0, 0, 0.1748], ["Sc", "4c", 0, 0.5, 0], ["Sb", "4e", 0, 0, 0.3846], ["S", "2a", 0, 0, 0]], "relaxed_in": "r²SCAN+rVV10", "starting_structure": "a calculated one from the Alexandria database"}, "ground_state": {"method": "r²SCAN+rVV10", "program": "our DFT code", "energy_above_hull_meV_per_atom": 49, "magnetic_order": "ferromagnetic", "kind_of_order_is_decided_in_this_method": false}, "notes_on_the_results": {"notes": ["Part of Sc 3d lies far down, among the s bands, which pull its lower mark down to −8.2 eV, so that isn't given as a value.", "Within 1.5 eV of the Fermi level the density of states, per eV and atom and averaged over about 0.1 eV, is highest (1.33) at +0.25 eV. Within 1.5 eV of the Fermi level it is lowest (0.008) at −1.15 eV.", "The remaining notes are on the crystal's structure and ground state.", "The magnetic order is undecided, since the lowest states are too close to rank with confidence. DFT often gives a metal weak moments that the real one lacks, so this one's may not be real."]}, "run_times": {"this_property": ["Our DFT code, r²SCAN+rVV10 single point with density of states, 6 runs (7 atoms, 14×14×14 k-mesh for the density of states, spin-polarised): from 87 s (12×12×12 k-mesh) to 2.9 min (8×8×8 k-mesh) on 16 vCPUs (AMD EPYC), summing to 14 min.", "Of these, the runs added for the analysis of the shells (methods run: r²SCAN+rVV10) used 1.9 vCPU-hours.", "Of these, the runs added for the analysis of the Fermi level (methods run: r²SCAN+rVV10) used 1.9 vCPU-hours.", "A calculation may also rest on runs that weren't added for it."]}}